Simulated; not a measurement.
{"formula": "FrCoF6", "space_group": "P-1", "property": "electric field gradients and quadrupole couplings", "method": {"name": "r²SCAN+U (U = 2.3 eV on Co)", "program": "dft", "known_error": "In our tests on 74 crystals, none a known magnet or with a U, 83 quadrupole couplings lay typically 10% from the measured ones, but small ones can be far off, and in four salts with nearly degenerate d orbitals Fe's Mössbauer splittings were mostly 1.6 to 3 times too large."}, "notes": ["The gradients are for atoms at rest. Vzz is the tensor's principal value of largest size. A coupling is the size of eQVzz/h, for the isotope's tabulated quadrupole moment Q (Stone, IAEA, INDC(NDS)-0833, 2021). A site's number counts its element's sites in the structure's order.", "We haven't compared a gradient at Fr with measurement, so the known error doesn't cover it.", "The gradients are those of the magnetic state, whose order, uneven filling of the orbitals or slight distortion can give a site a gradient or an asymmetry that the structure's symmetry forbids. Where it makes a site's atoms differ, the largest is given. An NQR line leaves out the hyperfine field of that order, which would split it.", "The values leave out spin–orbit coupling.", "The remaining notes are on the crystal's structure and ground state.", "Nearly all the compounds of Fr from which the hull is built are copies of like elements' compounds, so a missing competing phase is likelier than usual.", "In our tests on five chlorides and bromides, the gap in r²SCAN with a U was up to 1.5 eV too narrow. We have tested no fluoride, whose gap may be several eV too narrow.", "r²SCAN+U can choose the wrong magnetic order, or give one to a crystal that really has none.", "With a U, an order of the d orbitals can distort a crystal far more than it really does."], "caution": "The crystal's structure or ground state is in some doubt; see the notes after the results.", "structure": {"cell": {"a": 5.024, "b": 5.115, "c": 5.428, "alpha": 92.53, "beta": 94.62, "gamma": 100.78}, "sites": [["Fr", "1a", 0, 0, 0], ["Co", "1h", 0.5, 0.5, 0.5], ["F", "2i", 0.1821, 0.305, 0.5356], ["F", "2i", 0.3667, 0.6085, 0.22], ["F", "2i", 0.41, 0.7654, 0.6652]], "relaxed_in": "r²SCAN+U (U = 2.3 eV on Co)", "starting_structure": "a guess, made by putting other elements into another crystal's structure, with its cell estimated from like compounds, by learned potentials and a fit to DFT's volumes"}, "values": {"sites": {"Fr": {"Vzz_1e21_V_per_m2": -8.52, "asymmetry": 0.41}, "Co": {"Vzz_1e21_V_per_m2": 18.5, "asymmetry": 0.07, "Vzz_axis": "at 41° to its shortest bond (to F)", "isotope": "59Co", "quadrupole_coupling_size_MHz": 188, "highest_NQR_line_MHz": 40.3}, "F1": {"Vzz_1e21_V_per_m2": 21.6, "asymmetry": 0.16}, "F2": {"Vzz_1e21_V_per_m2": 22.2, "asymmetry": 0.28}, "F3": {"Vzz_1e21_V_per_m2": 21.6, "asymmetry": 0.15}}}, "ground_state": {"method": "r²SCAN+U", "program": "dft", "energy_above_hull_meV_per_atom": 0, "magnetic_order": "antiferromagnetic", "kind_of_order_is_decided_in_this_method": false}, "notes_on_the_results": {"notes": ["By Löwdin's projections, Co's d orbitals hold 6.70 electrons, and dxy + dx²−y² − (dxz + dyz)/2 − dz² is +0.53, with z along the axis of Vzz. These counts move charge from anions to cations, so they compare only between sites with like neighbours, and to about 0.03 electron. A positive imbalance makes Vzz more positive, but uneven p orbitals, which aren't counted, often outweigh it.", "The remaining notes are on the crystal's structure and ground state.", "The crystal's relaxation began in space group R-3m with 8 atoms in the primitive cell, and didn't keep that symmetry.", "The magnetic order is undecided, since the lowest states are too close to rank with confidence.", "The electrons with a U may settle in several states, and this is the lowest that a search found in this cell."]}, "run_times": {"this_property": ["r²SCAN+U single point with electric field gradients (16 atoms, 160 k-points, spin-polarised): 2.4 min on 16 vCPUs (Intel Xeon).", "r²SCAN+U single point (16 atoms, 160 k-points, spin-polarised): 2.9 min on 16 vCPUs (Intel Xeon).", "Together these used 85 vCPU-minutes."]}}